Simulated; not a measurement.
{"formula": "Ti2CrGa", "space_group": "P4/mmm", "property": "magnetic ground state among collinear orders", "method": {"name": "r²SCAN", "program": "dft", "known_error": "On metals of V to Ni other than oxides and halides in our tests, it told rightly whether a magnet has a net moment or is an antiferromagnet in 82 of 96, made strong magnets' net moments 14% too large on average, and gave moments to 13 of 22 that have no magnetic order. Its competing phases and elements may have used any of our builds. Put on one zero, their energies agreed within 0.13 meV per atom in nine of ten, but about one magnetic run in fifty ended in another state."}, "notes": ["The moments are spins alone, and a site's is that within a sphere whose radius is about 0.4 of its atom's shortest bond.", "r²SCAN puts the magnetic metals Cr, Fe and Co too low in energy beside many of their compounds, so one that has been made can seem unstable, most of all where that element is among its competing phases.", "Plain r²SCAN's moments in the antiferromagnetic metals that we tested were about right where the measured ones are large, but 1 to 2 μB too high where those are about 2 μB or less. Plain r²SCAN also gives moments, small or large, to many metals that have no magnetic order."], "caution": "Some of these results are doubtful; see the notes after them.", "structure": {"cell": {"a": 3.145, "c": 5.992}, "sites": [["Ti", "2g", 0, 0, 0.2323], ["Cr", "1c", 0.5, 0.5, 0], ["Ga", "1d", 0.5, 0.5, 0.5]], "relaxed_in": "r²SCAN", "starting_structure": "a calculated one from the Alexandria database"}, "values": {"magnetic_order": "antiferromagnetic", "kind_of_order_is_decided_in_this_method": true, "net_moment_μB_per_formula_unit": 0.0, "site_moments_μB": {"Ti": [0.39, -0.39], "Cr": [1.1, -1.1]}, "list_of_orders": [{"order": "the ground state's order (spins opposed in all of the Cr–Ti pairs at 2.62 Å, none of the Cr–Cr pairs at 3.13 Å and all of the Ti–Ti pairs at 3.23 Å)", "energy_meV_per_magnetic_atom": -23}, {"order": "parallel spins (0.3 μB on Ti)", "energy_meV_per_magnetic_atom": 0}, {"order": "spins opposed in half of the Cr–Cr pairs at 3.13 Å (0.1 μB on Ti and 0.3 μB on Cr)", "energy_meV_per_magnetic_atom": 26}]}, "ground_state": {"method": "r²SCAN", "program": "dft", "energy_above_hull_meV_per_atom": 66}, "notes_on_the_results": {"notes": ["By their coarse meshes of k-points, the list's energies can be several meV off.", "Spins are parallel out to 4.45 Å, and opposed in all of the Cr–Cr pairs at 5.99 Å and in none at 6.29 Å. The spins form alternating (001) layers, 6.0 Å apart.", "This is the lowest state found from 12 collinear starts. The list's distances and energies, per Cr, are from rougher runs with fewer k-points, on the structure relaxed from parallel spins. With the two compared states relaxed and with the full k-points, this state lies 25 meV per Cr below parallel spins. The list leaves out the state without moments, which lies at +27."]}}